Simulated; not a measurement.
{"formula": "Ta2NbPt8", "space_group": "C2/m", "property": "electric field gradients and quadrupole couplings", "method": {"name": "r²SCAN", "program": "dft", "known_error": "These runs use's own PAW data, which differ from the ground state's."}, "notes": ["The gradients are for atoms at rest. Vzz is the tensor's principal value of largest size. A coupling is the size of eQVzz/h, for the isotope's tabulated quadrupole moment Q (Stone, IAEA, INDC(NDS)-0833, 2021). A site's number counts its element's sites in the structure's order.", "Spin–orbit coupling is left out, which can move the gradients at and beside Ta and Pt. In our tests it moved some heavy elements' by next to nothing, and Bi's in Bi₂Se₃ by over half."], "caution": "Some of these results are doubtful; see the notes after them.", "structure": {"cell": {"a": 14.272, "b": 4, "c": 6.442, "beta": 108.11}, "sites": [["Ta", "4i", 0.282, 0, 0.3444], ["Nb", "2a", 0, 0, 0], ["Pt", "4i", 0.1039, 0, 0.4441], ["Pt", "4i", 0.1795, 0, 0.9091], ["Pt", "4i", 0.3586, 0, 0.8098], ["Pt", "4i", 0.4587, 0, 0.2665]], "relaxed_in": "r²SCAN", "starting_structure": "a calculated one from the Alexandria database"}, "values": {"sites": {"Ta": {"Vzz_1e21_V_per_m2": 2.83, "asymmetry": 0.26, "isotope": "181Ta", "quadrupole_coupling_size_MHz": 217, "highest_NQR_line_MHz": 46.1}, "Nb": {"Vzz_1e21_V_per_m2": -2.32, "asymmetry": 0.03, "isotope": "93Nb", "quadrupole_coupling_size_MHz": 17.9, "highest_NQR_line_MHz": 2.99}, "Pt1": {"Vzz_1e21_V_per_m2": 7.92, "asymmetry": 0.04, "Vzz_axis": "towards a neighbouring Ta"}, "Pt2": {"Vzz_1e21_V_per_m2": -6.57, "asymmetry": 0.12, "Vzz_axis": "at 60° to its shortest bond (to Ta)"}, "Pt3": {"Vzz_1e21_V_per_m2": 10.5, "asymmetry": 0.84, "Vzz_axis": "at 86° to its shortest bond (to Pt)"}, "Pt4": {"Vzz_1e21_V_per_m2": -4.77, "asymmetry": 0.16, "Vzz_axis": "at 42° to its shortest bond (to Ta)"}}}, "ground_state": {"method": "r²SCAN", "program": "dft", "energy_above_hull_meV_per_atom": 63, "magnetic_order": "none"}, "notes_on_the_results": {"notes": ["By Löwdin's projections in the DFT code, Pt1's d orbitals hold 8.88 electrons, and dxy + dx²−y² − (dxz + dyz)/2 − dz² is −0.01, with z along the axis of Vzz; Pt2's d orbitals hold 8.88 electrons, and dxy + dx²−y² − (dxz + dyz)/2 − dz² is −0.03, with z along the axis of Vzz; Pt3's d orbitals hold 8.94 electrons, and dxy + dx²−y² − (dxz + dyz)/2 − dz² is +0.04, with z along the axis of Vzz. These counts move charge from anions to cations, so they compare only between sites with like neighbours, and to about 0.03 electron. A positive imbalance makes Vzz more positive, but uneven p orbitals, which aren't counted, often outweigh it.", "The gradient at Pt1, Pt2, Pt3 and Pt4 is what is left of large parts that cancel.", "At Ta and Nb, a coarser mesh of k-points may change the gradient by up to a quarter, or by 0.04 × 10²¹ V/m² where it is small.", "We haven't compared a gradient at Pt1, Pt2, Pt3 and Pt4 with measurement, so the known error doesn't cover it.", "Where the asymmetry is near 1, Vzz's sign and axis say little."]}, "run_times": {"this_property": ["r²SCAN single point with electric field gradients (11 atoms, 1,250 k-points): 71 s on 16 vCPUs (Intel Xeon).", "r²SCAN single point with electric field gradients on a coarser k-mesh as a check (11 atoms, 540 k-points): 1.7 min on 4 vCPUs (Intel Xeon).", "r²SCAN single point (11 atoms, 540 k-points): 38 s on 16 vCPUs (Intel Xeon).", "Together these used 36 vCPU-minutes."]}}